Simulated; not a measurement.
{"formula": "Sc2HfN2", "space_group": "R-3m", "property": "optical response and colour of a metal", "method": {"name": "r²SCAN", "program": "dft", "known_error": "In our tests on 21 metals, its reflectance near 633 nm missed the measured one by 4 percentage points in the median, but by 19 to 28 in copper, TiN and AuAl₂, and in an earlier test by 38 in VN."}, "notes": ["The spectrum is that of independent particles, without local fields or spin–orbit coupling. The free electrons' damping isn't calculated, but taken as 0.1 eV. The transitions between bands are smeared by 0.1 eV, and their lifetimes, which would smooth peaks and dips, are left out.", "A reflectance is a flat surface's at normal incidence, and the colour is that of its mirror reflection in daylight. They and ε are means over polarisations. The film is free-standing and has that mean ε, and the sunlight is AM1.5G. The sphere is far smaller than the wavelength, and a value for a range is a mean over photon energy.", "These are the figures of the magnetic order that is given, and can change much with that order. The plasma energy and colour can be far off if the moments are false.", "The lowest plasmon is taken as the first energy at which ε₁ rises through zero with an ε₂ under 2, or under 5 if that zero is sharp. The strongest peak of energy loss can lie far higher. Over 8 eV ε₁ often grazes zero, so the plasmon can be many eV wide, and another zero could have counted. Its energy hasn't been tested against measurement."], "caution": "The crystal's structure or ground state is in some doubt; see the notes after the results.", "structure": {"cell": {"a": 3.211, "c": 23.782}, "sites": [["Sc", "6c", 0, 0, 0.2274], ["Hf", "3a", 0, 0, 0], ["N", "6c", 0, 0, 0.3877]], "relaxed_in": "r²SCAN", "starting_structure": "a calculated one from the Alexandria database"}, "values": {"unscreened_plasma_energy_of_free_electrons_eV": 2.32, "least_unscreened_plasma_energy_over_polarisations_eV": 1.59, "polarisation_of_plasmon_and_onset": "across c", "lowest_plasmon_eV": 14.59, "interband_onset_eV": null, "reflectance_percent": {"450 nm": 44, "550 nm": 50, "633 nm": 55, "650 nm": 56}, "permittivity_at_633_nm": {"ε1": -3.1, "ε2": 12}, "interband_ε2": {"0.5 eV": 40, "0.75 eV": 69, "1 eV": 40, "1.25 eV": 30, "1.5 eV": 21, "2 eV": 12, "3 eV": 6.2, "5 eV": 4.5}, "plasmonic_quality_−ε1/ε2_at_633_nm": 0.25, "colour_CIELAB": {"L*": 76, "a*": 3, "b*": 7, "C*": 7}, "sunlight_absorbed_by_an_opaque_piece_percent": 43, "daylight_through_a_10_nm_film_percent": 38, "width_of_hyperbolic_range_eV": 0.0, "absorption_of_a_small_sphere_in_water_um2_per_um3": {"400 to 700 nm": 29, "700 to 1350 nm": 5.6}, "mean_interband_ε2_from_800_to_2500_nm": 43}, "ground_state": {"method": "r²SCAN", "program": "dft", "energy_above_hull_meV_per_atom": 81, "magnetic_order": "antiferromagnetic"}, "notes_on_the_results": {"notes": ["The DFT code chose how many empty bands to sum for the spectrum, and its ε₁ includes the higher ones' part at each photon energy. The spectrum's run starts from the saved density of an earlier SCF, which was checked to have the ground state's energy and moments. That SCF may have taken several tries, with other starts or solvers. Those count in the run's time, but not in its input, iterations or warnings.", "The free electrons' plasma energy is 2.32 eV (2.6 across c and 1.6 along c). The plasmon is given for light polarised across c, where the crystal conducts best. That polarisation's ε₁ first rises through zero at 0.28 eV, but with an ε₂ of 55 that is too damped to count as a plasmon. The lowest zero that is sharp, or has little loss, is the plasmon at 14.59 eV.", "Up to 8 eV, the mean ε₂ of the transitions between bands has a local peak of 71 at 0.7 eV. For light polarised across c, the ε₂ of the transitions between bands is already over 1 at 0.3 eV, the lowest energy that is looked at, so no onset is given. A clear window, in which it stays under 1 just above the plasmon, is looked for only where the plasmon lies under 5 eV.", "At 633 nm, by axis, ε is −5.8 + 9.3i across c and 2.2 + 18i along c. Depending on the polarisation, it reflects 58% across c and 50% along c, a contrast of 7 points by the unrounded values.", "Between 0.5 and 5 eV, a small sphere of it in water absorbs with its most prominent peak at 3.32 eV, where its cross-section for each volume is 67 μm² per μm³ and ε is −3.1 + 3.2i for the polarisation that absorbs most. The sphere's plasmon needs ε₁ near −3.5 and a small ε₂.", "From 0.79 eV to 1.56 eV, ε₁ is negative for one polarisation and positive for another, and that is the widest of several such stretches. But to count as hyperbolic it has to be larger in size than ε₂ in both, and no such range is 0.05 eV wide. Within that stretch it comes nearest at 0.85 eV, where ε is −10 + 64i across c and 8.3 + 50i along c.", "The remaining notes are on the crystal's structure and ground state.", "Only some starts reach its moments, and DFT often gives such a metal moments that the real one lacks, so this one's may not be real."]}, "run_times": {"this_property": ["r²SCAN single point with independent-particle optics (5 atoms, 1,350 k-points, k·p interpolation between the k-points, spin-polarised): 11 min on 16 vCPUs (Intel Xeon)."]}}